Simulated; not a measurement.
{"formula": "InGa3N4", "space_group": "P-43m", "property": "self-trapping of a carrier as a small polaron", "of": {"carrier": "hole"}, "method": {"name": "r²SCAN supercell at one k-point, searched from several distortions in PBEsol, with the carrier's self-interaction avoided by taking its energy from an orbital of the distorted, neutral cell and its forces from a run with a twentieth of it", "program": "VASP 6.6.1, with our DFT code for the permittivities", "known_error": "In 34 cases in oxides and halides, of which only three were free holes, it agreed with measurement on whether a carrier traps itself."}, "notes": ["A starting distortion around a single atom was calculated for N, and for no other element.", "The remaining notes are on the crystal's structure and ground state.", "The gap in r²SCAN is typically 20 to 30% too narrow, by our tests."], "values": {"trapping_energy_eV": 0.0}, "structure": {"cell": {"a": 4.623}, "sites": [["In", "1a", 0, 0, 0], ["Ga", "3c", 0, 0.5, 0.5], ["N", "4e", 0.2645, 0.2645, 0.2645]], "relaxed_in": "r²SCAN", "starting_structure": "a calculated one from the Alexandria database"}, "ground_state": {"method": "r²SCAN", "program": "our DFT code", "energy_above_hull_meV_per_atom": 55, "magnetic_order": "none"}, "notes_on_the_results": {"notes": ["The supercell has 72 atoms, and its images lie 10.3 Å apart. In that cell, at one mean-value k-point, away from Γ, VASP relaxed one starting distortion with PBEsol, in which it never bound the hole, and then that one with r²SCAN. In r²SCAN, at that k-point, the undistorted cell's highest filled orbital is 77% on N, 16% on Ga and 8% on In, counting only what lies within spheres about the atoms.", "No self-trapped hole was found. From the likeliest starting structure it spread too far to count as localised in both functionals, even when the forces that it exerts on the atoms were artificially increased. So the trapping energy is given as 0. A large polaron, wider than the cell, isn't ruled out."]}, "run_times": {"this_property": ["Our DFT code, r²SCAN single point (8 atoms, 5×5×5 k-mesh): 5 s on 4 vCPUs (Intel Xeon Platinum 8375C).", "Our DFT code, r²SCAN DFPT Γ-point phonons, permittivity and Born charges with their ground state (8 atoms, 256 k-points, further k-points of its own for the field's response): 55 s on 4 vCPUs (Intel Xeon 6975P-C).", "pydefect, finite-size charge corrections, 2 runs: 2 s each on 4 vCPUs (AMD EPYC)."]}}